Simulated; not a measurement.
{"property": "energy of a planar fault", "host": "InN", "host_structure": "wurtzite", "fault": "I2 stacking fault on (0 0 0 1)", "condition": "2×10²⁰ free holes per cm³", "series": ["The I2 stacking fault on (0 0 0 1) in wurtzite InN, by free carriers"], "definition": "The energy is the excess over the perfect crystal, for each unit of the fault's area. The carriers have a uniform background of opposite charge in place of dopants, in the neutral crystal's lattice. The smearing weakens their binding, and a deep level can draw only on the carriers of this short cell.", "method": "r²SCAN, with plane waves and PAW, in a periodic cell of 36 atoms with no vacuum, and one fault in its 52 Å. The stacking defines the structure, so none was searched for. The atoms and the cell relaxed along the normal, keeping the threefold symmetry. The plane waves faded out smoothly about a cutoff of 510 eV, with Gaussian smearing of 0.1 eV, and energies are taken to zero width. It was relaxed on 14×14×1 (generalised) k-points, and its energy is on 29×29×2 (generalised). The DFT code's search for lower electronic states ran on each final structure, on the coarser mesh, and included magnetic ones. HSE06, PBEsol and LDA repeated it as single points on r²SCAN's structures, at 480, 480 and 480 eV. The structures were scaled by 0.998 for PBEsol and 0.988 for LDA, which brings the pure host to that functional's own volume. HSE06 took the coarser mesh, and its energies add r²SCAN's change from that to the finer one. There is no spin–orbit coupling, and no vibration or temperature. Neighbours are listed out to 2.64 Å, or to 1.22 times the nearest one's distance if that is more.", "known_errors": "Against measured intrinsic, I2 and single Shockley faults in 20 semiconductors, the median error was 10% (6 mJ/m²) in r²SCAN, 11% in HSE06, 18% in PBEsol and 29% in LDA. r²SCAN missed by a factor of 1.7 to 4.6 in ZnO, where it was low, and in GaN, InN, BeO, ZnS and ZnSe, where it was high. Other stackings' energies weren't checked. Cells half as long again moved 14 faults' energies by 1.2 mJ/m² (0.5%) on average, and at most by 9 (2.5%). The effect of strain or of carriers hasn't been checked against measurements.", "fault_energy_mJ_per_m2": {"r2SCAN": 82.8, "HSE06": 99.8, "PBEsol": 67.8, "LDA": 67.9}, "agreement": "The methods agree on the sign. They span 32, or 40% of their mean size.", "at_the_fault_r2SCAN": {"energy_for_each_cell_of_the_plane_meV": 56.4, "area_of_that_cell_ang2": 10.9, "on_the_coarser_mesh_mJ_per_m2": 82.9, "expansion_along_the_normal_ang": 0.039, "layers_by_cubic_or_hexagonal_stacking": "hhhhhhhhcchhhhhhhh", "nearest_inequivalent_atoms": [{"element": "In", "height_ang": -5.39, "stacking": "hexagonal", "neighbours_ang": "3 N at 2.163, 1 N at 2.168", "bader_charge_e": 1.55}, {"element": "N", "height_ang": -3.22, "stacking": "hexagonal", "neighbours_ang": "4 In at 2.165", "bader_charge_e": -1.54}, {"element": "In", "height_ang": -2.53, "stacking": "cubic", "neighbours_ang": "3 N at 2.164, 1 N at 2.172", "bader_charge_e": 1.55}, {"element": "N", "height_ang": -0.35, "stacking": "cubic", "neighbours_ang": "3 In at 2.166, 1 In at 2.172", "bader_charge_e": -1.53}, {"element": "In", "height_ang": 0.35, "stacking": "cubic", "neighbours_ang": "3 N at 2.166, 1 N at 2.173", "bader_charge_e": 1.54}, {"element": "N", "height_ang": 2.52, "stacking": "cubic", "neighbours_ang": "3 In at 2.165, 1 In at 2.173", "bader_charge_e": -1.54}, {"element": "In", "height_ang": 3.22, "stacking": "hexagonal", "neighbours_ang": "4 N at 2.166", "bader_charge_e": 1.54}, {"element": "N", "height_ang": 5.39, "stacking": "hexagonal", "neighbours_ang": "3 In at 2.162, 1 In at 2.168", "bader_charge_e": -1.55}]}, "perfect_crystal_r2SCAN": {"space_group": "P6_3mc (186)", "unstrained_cell_to_which_the_indices_refer": {"a_ang": 3.548, "b_ang": 3.548, "c_ang": 5.722, "alpha": 90.0, "beta": 90.0, "gamma": 120.0}, "bulk_modulus_at_fixed_shape_and_sites_GPa": 140, "unstrained_gap_eV": 0.08, "atoms": [{"element": "N", "neighbours_ang": "3 In at 2.161, 1 In at 2.171", "bader_charge_e": -1.55}, {"element": "In", "neighbours_ang": "3 N at 2.161, 1 N at 2.171", "bader_charge_e": 1.56}]}, "structure_r2SCAN": {"space_group": "R3m (160)", "cell_ang": [[3.548, 0.0, 0.0], [1.774, 3.072, 0.0], [-1.774, -1.024, 51.537]], "atoms_ang": ["In 0.000 0.000 -0.019", "N 0.000 0.000 2.151", "In 3.548 2.048 2.842", "N 3.548 2.048 5.012", "In 0.000 0.000 5.703", "N 0.000 0.000 7.873", "In 3.548 2.048 8.564", "N 3.548 2.048 10.734", "In 0.000 0.000 11.425", "N 0.000 0.000 13.596", "In 3.548 2.048 14.287", "N 3.548 2.048 16.457", "In 0.000 0.000 17.149", "N 0.000 0.000 19.318", "In 3.548 2.048 20.012", "N 3.548 2.048 22.180", "In 0.000 0.000 22.878", "N 0.000 0.000 25.051", "In 1.774 1.024 25.756", "N 1.774 1.024 27.928", "In 3.548 2.048 28.629", "N 3.548 2.048 30.797", "In 1.774 1.024 31.490", "N 1.774 1.024 33.659", "In 3.548 2.048 34.351", "N 3.548 2.048 36.521", "In 1.774 1.024 37.213", "N 1.774 1.024 39.383", "In 3.548 2.048 40.074", "N 3.548 2.048 42.244", "In 1.774 1.024 42.935", "N 1.774 1.024 45.105", "In 3.548 2.048 45.796", "N 3.548 2.048 47.966", "In 1.774 1.024 48.657", "N 1.774 1.024 50.827"]}, "run_times": ["r²SCAN relaxation of the perfect crystal, in the DFT code (4 atoms): 14 s on 8 vCPUs (AMD EPYC).", "r²SCAN relaxation of a fault, with single points of it and of the perfect crystal, in the DFT code, in which at least one calculation stopped for want of memory (36 atoms): 2,840 s on 16 vCPUs (Intel Xeon 6975P-C).", "HSE06 single points on r²SCAN's structures, in the DFT code (36 atoms): 746 s on 32 vCPUs (AMD EPYC).", "PBEsol search for the perfect crystal's volume, in the DFT code (4 atoms): 5 s on 8 vCPUs (AMD EPYC).", "PBEsol single points on r²SCAN's structures, in the DFT code (36 atoms): 260 s on 32 vCPUs (AMD EPYC 9755).", "LDA search for the perfect crystal's volume, in the DFT code (4 atoms): 6 s on 8 vCPUs (AMD EPYC).", "LDA single points on r²SCAN's structures, in the DFT code (36 atoms): 664 s on 32 vCPUs (AMD EPYC 9755)."]}